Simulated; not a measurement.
{"formula": "CuBr", "space_group": "F-43m", "property": "the optical frequencies, with the atoms that move in each", "method": {"name": "lattice dynamics at Γ, starting from the crystal as relaxed in BEEF-vdW", "program": "VASP 6.6.1", "run_in": "BEEF-vdW", "as_run": ["VASP calculated the vibrations at Γ from displacements in BEEF-vdW, for the relaxed crystal."], "in_general": "The harmonic frequencies at the zone centre of the primitive cell are calculated in the ground state's own method and magnetic order, for a metal or an insulator. They leave out the longitudinal shift, anharmonicity and the rest of the zone, so they can't show that a crystal is stable. Against 15 or more crystals' measurements, r²SCAN's and HSE06's highest frequency was typically 2 or 3% off, more if soft. Our DFT code gives the force constants, or VASP the forces on displaced atoms, from which our own scripts take them. The scripts impose the crystal's symmetry and the acoustic sum rule, and find the modes."}, "notes": ["VASP calculated the vibrations at Γ from displacements in BEEF-vdW, for the relaxed crystal."], "structure": {"cell": {"a": 5.81}, "sites": [["Cu", "4a", 0, 0, 0], ["Br", "4c", 0.25, 0.25, 0.25]], "relaxed_in": "BEEF-vdW", "starting_structure": "a measured one from the Crystallography Open Database"}, "values": {"lowest_optical_vibration_at_Γ_in_cm⁻¹": 103, "highest_vibration_at_Γ_without_the_longitudinal_shift_in_cm⁻¹": 103}, "notes_on_the_results": {"notes": ["Optical vibrations at Γ in cm⁻¹: 103 (×3). Its kinetic energy is 56% Cu and 44% Br. In a polar crystal these are the transverse frequencies.", "Each element's frequency in cm⁻¹, if one of its atoms moved in every primitive cell, all in step, with the other atoms held, as a root mean square over sites and directions: Cu 77 and Br 69. The root mean square of all the frequencies at Γ, with the three acoustic ones as zero, is 73 cm⁻¹."]}, "run_times": {"this_calculation": ["VASP, BEEF-vdW forces in one displaced cell for Γ phonons, 2 runs (2 atoms, 9×9×9 k-mesh): 33 to 38 s each on 16 vCPUs."]}}